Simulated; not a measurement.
{"formula": "BaMg5As4", "space_group": "P-3m1", "property": "point defect", "of": {"defect": "Ba on Mg's site", "site": ["Mg", "1b", 0, 0, 0.5]}, "method": {"name": "r²SCAN supercell at one k-point, searched from several starting structures in PBEsol, corrected for its size, and set against HSE06's band edges", "program": "VASP 6.6.1, with our DFT code for the band edges and the permittivity, and pydefect 0.10.1 for the correction"}, "notes": ["An electron that might trap itself beside it wasn't sought. Only the nearest neighbours are listed, so longer bonds may be left out.", "The remaining notes are on the crystal's structure and ground state.", "The gap in r²SCAN is typically 20 to 30% too narrow, by our tests."], "structure": {"cell": {"a": 4.373, "c": 14.499}, "sites": [["Ba", "1a", 0, 0, 0], ["Mg", "1b", 0, 0, 0.5], ["Mg", "2d", "1/3", "2/3", 0.2051], ["Mg", "2d", "1/3", "2/3", 0.6627], ["As", "2d", "1/3", "2/3", 0.3931], ["As", "2d", "1/3", "2/3", 0.8507]], "relaxed_in": "r²SCAN", "starting_structure": "a calculated one, made by putting other elements into a structure from the Materials Project or the Crystallography Open Database and relaxing it with the learned potential PET-OMat"}, "values": {"host_band_gap_eV": 1.38, "stable_charges": [0], "transition_levels": [], "formation_energy_with_fermi_level_at_valence_band_top_eV": {"0": 0.94}, "formation_energy_with_fermi_level_in_mid_gap_eV": 0.94, "growth_for_these_energies": {"favours_the_defect": "most", "chemical_potentials_from_elements_at_0_K_eV": {"Ba": -1.8, "Mg": 0.0}, "in_equilibrium_with": ["the phases into which the crystal would decompose, in its place", "solid Mg₃As₂ from the Materials Project", "solid BaMg₂As₂ from the Materials Project"]}}, "ground_state": {"method": "r²SCAN", "program": "our DFT code", "energy_above_hull_meV_per_atom": 27, "magnetic_order": "none"}, "notes_on_the_results": {"notes": ["Charges from +2 to −2 were calculated, in a supercell of 70 atoms whose images lie 11.6 Å apart. There, at one mean-value k-point, away from Γ, VASP relaxed 17 defect structures with PBEsol, and then, with r²SCAN, the best at each charge that the defect held. A relaxation stops, often at its first step in the second functional, once it is predicted to gain under 4 meV more in the first or 8 meV in the second, and that gain is counted. One that runs out of steps may have up to 50 meV left. The size correction (after Kumagai and Oba) uses a static permittivity of 19.5 to 19.7 by axis. Of three sites it is on the one that is lowest at a charge of 0, by 1.21 and 2.31 eV in PBEsol. Its other charges were started only there, and on another site its levels may differ.", "Aligned by the mean electrostatic potential, HSE06's valence-band top lies 0.22 eV below r²SCAN's, and its conduction-band bottom 0.05 eV above r²SCAN's, whose gap is 1.12 eV with the supercell's settings. Unless it is said below, a deep level stays put while those edges move, so its depth changes by that edge's shift.", "The defect is neutral at every Fermi level, with no level in the gap.", "At a charge of 0, it has 6 As at 3.15 Å and 6 Mg at 3.53 Å, where Mg had 6 As at 2.96 Å and 6 Mg at 3.46 Å.", "These energies put the crystal 27 meV per atom above its competing phases of other formulas, which is within the functional's error, so it is taken as level with them, which narrows the chemical potentials' range or fixes them."], "on_the_method": {"known_error": "This sort of defect wasn't checked systematically, but donors' levels deeper than 0.1 eV were 0.4 eV from measured ones on average, and anion vacancies' 0.6 eV; formation energies were 0.5 eV off for Schottky and Frenkel pairs, nearly all in halides, and a like calculation of neutral oxygen vacancies was 0.8 eV off."}}, "run_times": {"this_property": ["Our DFT code, r²SCAN single point (10 atoms, 54 k-points): 6 s on 4 vCPUs (AMD EPYC).", "Our DFT code, HSE06 single point with band energies (10 atoms, 72 k-points, bands at 1 k-point): 47 s on 16 vCPUs (AMD EPYC).", "Our DFT code, r²SCAN single point with band energies (10 atoms, 98 k-points, bands at 4 k-points): 7 s on 4 vCPUs (AMD EPYC).", "Our DFT code, r²SCAN DFPT Γ-point phonons, permittivity and Born charges with their ground state (10 atoms, 72 k-points, 300-point k-mesh for the density and further k-points of its own for the field's response): 47 s on 16 vCPUs (AMD EPYC).", "pydefect, finite-size charge corrections, 12 runs: 2 to 3 s each on 4 vCPUs (Intel Xeon), summing to 25 s.", "Its runs, timed or not, include those on the perfect crystal, and any on an element, but not those behind its hull of competing phases."]}}